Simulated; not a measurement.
{"formula": "Cs2ThBr6", "space_group": "P-3m1", "property": "electric field gradients and quadrupole couplings", "method": {"name": "r²SCAN+rVV10", "program": "dft", "known_error": "In our tests on 74 crystals, 83 quadrupole couplings of various elements lay typically 10% from the measured ones, and within 25% four times in five, though small ones can be far off."}, "notes": ["The gradients are for atoms at rest. Vzz is the tensor's principal value of largest size. A coupling is the size of eQVzz/h, for the isotope's tabulated quadrupole moment Q (Stone, IAEA, INDC(NDS)-0833, 2021).", "Spin–orbit coupling is left out, which can move the gradients at and beside Th. In our tests it moved some heavy elements' by next to nothing, and Bi's in Bi₂Se₃ by over half.", "We haven't compared a gradient at Th with measurement, so the known error doesn't cover it.", "The remaining notes are on the crystal's structure and ground state.", "The gap of a halide in r²SCAN+rVV10 is typically 25 to 35% too narrow, by our tests."], "caution": "The crystal's structure or ground state is in some doubt; see the notes after the results.", "values": {"sites": {"Cs": {"Vzz_1e21_V_per_m2": -1.08, "asymmetry": 0.0, "isotope": "133Cs", "quadrupole_coupling_size_MHz": 0.089, "highest_NQR_line_MHz": 0.019}, "Th": {"Vzz_1e21_V_per_m2": 5.12, "asymmetry": 0.0, "isotope": "229Th", "quadrupole_coupling_size_MHz": 385, "highest_NQR_line_MHz": 116}, "Br": {"Vzz_1e21_V_per_m2": 5.95, "asymmetry": 0.57, "Vzz_axis": "towards a neighbouring Th", "isotope": "79Br", "quadrupole_coupling_size_MHz": 44.4, "highest_NQR_line_MHz": 23.4}}}, "structure": {"cell": {"a": 7.869, "c": 6.312}, "sites": [["Cs", "2d", "1/3", "2/3", 0.2543], ["Th", "1a", 0, 0, 0], ["Br", "6i", 0.1728, 0.8272, 0.7506]], "relaxed_in": "r²SCAN+rVV10", "starting_structure": "a calculated one from the Alexandria database"}, "ground_state": {"method": "r²SCAN+rVV10", "program": "dft", "energy_above_hull_meV_per_atom": 0, "magnetic_order": "none"}, "notes_on_the_results": {"notes": ["By Löwdin's projections, Br's p orbital along the axis of Vzz holds 1.71 electrons, and the two across it 1.81 each on average. These counts move charge from anions to cations, so they compare only between sites with like neighbours, and to about 0.03 electron. In our tests an imbalance of under 0.2 electron followed the gradient poorly.", "The remaining notes are on the crystal's structure and ground state.", "Learned potentials relaxed some other structures of this formula and put them higher, and DFT didn't calculate them, so one may still be lower."]}, "run_times": {"this_property": ["r²SCAN+rVV10 single point with electric field gradients (9 atoms, 150 k-points): 21 s on 4 vCPUs (Intel Xeon).", "r²SCAN+rVV10 single point (9 atoms, 150 k-points): 16 s on 4 vCPUs (Intel Xeon).", "Together these used 2.5 vCPU-minutes."]}}